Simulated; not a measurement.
{"formula": "AgCoF4", "space_group": "Cmmm", "property": "band gap and magnetic moments under pressure", "method": {"name": "r²SCAN+U (U = 2.3 eV on Co), from cells of slightly less and more volume with the shape and atoms relaxed, at 0 K", "program": "dft", "known_error": "In our tests of r²SCAN on nine mostly stiff crystals without moments, the gap's dE/d ln V was on average 1.0 eV from the measured one and its dE/dP 7 meV per GPa, though a soft crystal's error per GPa can be many times that, and those tests say nothing of a magnet's slopes."}, "notes": ["The remaining notes are on the crystal's structure and ground state.", "In our tests on five chlorides and bromides, the gap in r²SCAN with a U was up to 1.5 eV too narrow. We have tested no fluoride, whose gap may be several eV too narrow.", "r²SCAN+U can choose the wrong magnetic order, or give one to a crystal that really has none."], "caution": "Some of these results are doubtful; see the notes after them.", "structure": {"cell": {"a": 7.32, "b": 7.334, "c": 3.09}, "sites": [["Ag", "2a", 0, 0, 0], ["Co", "2c", 0.5, 0, 0.5], ["F", "4h", 0.2501, 0, 0.5], ["F", "4i", 0, 0.3268, 0]], "relaxed_in": "r²SCAN+U (U = 2.3 eV on Co)", "starting_structure": "a calculated one, made by putting other elements into a structure from the Materials Project or the Crystallography Open Database and relaxing it with the learned potential PET-OMat"}, "values": {"gap_slope_with_pressure_meV_per_GPa": -79.3, "gap_slope_with_log_volume_eV": 5.39, "least_direct_gap_slope_with_log_volume_eV": 5.34, "log_moment_slope_with_log_volume": 0.08, "hydrostatic_bulk_modulus_GPa": 68.0}, "ground_state": {"method": "r²SCAN+U", "program": "dft", "energy_above_hull_meV_per_atom": 27, "band_gap_eV": 0.73, "magnetic_order": "antiferromagnetic"}, "notes_on_the_results": {"notes": ["With 2% less and more volume (steps of 0.02 in ln V), and the shape and atoms relaxed, in the same magnetic order, the pressure changes by +1.45 and −1.27 GPa, which is a bulk modulus of 68.0 GPa. Each 1% of volume changes a by 0.27%, b by 0.54% and c by 0.19%.", "The r²SCAN+U gap changes by −110 meV when squeezed and by +106 meV when stretched, so dE/d ln V is 5.39 eV and dE/dP is −79.3 meV per GPa.", "The least direct gap changes by −108 meV when squeezed and by +106 meV when stretched, so its dE/d ln V is 5.34 eV and its dE/dP is −78.6 meV per GPa.", "The integral of the spin density's size, which is 0.67 μB per atom, changes by −0.16% when squeezed and by +0.15% when stretched, so d ln m/d ln V is 0.08.", "Its elastic constants didn't settle whether the structure is mechanically stable, and these results are for it with its symmetry kept.", "The remaining notes are on the crystal's structure and ground state.", "The crystal lies 27 meV per atom above another structure of this formula, one built by analogy with a form of AgPdF₄, in space group P2_1/c."]}, "run_times": {"this_property": ["r²SCAN+U relaxation in a fixed cell, 8 runs (12 atoms, 224 k-points, spin-polarised): from 12 s to 62 s (both of those: 4 steps) on 16 vCPUs, summing to 3.8 min.", "r²SCAN+U single point with band energies, 3 runs (12 atoms, 224 k-points, bands at 59 k-points, spin-polarised): 12 to 18 s each on 16 vCPUs (Intel Xeon), summing to 46 s.", "Together these used 74 vCPU-minutes."]}}